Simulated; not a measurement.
{"formula": "TiMoIr6", "space_group": "P-6m2", "property": "Mössbauer parameters", "of": {"nucleus": "193Ir"}, "method": {"name": "r²SCAN", "program": "dft", "known_error": "These runs use's own PAW data, which differ from the ground state's."}, "notes": ["Spin–orbit coupling is left out, which can move the gradients at and beside Ir. In our tests it moved some heavy elements' by next to nothing, and Bi's in Bi₂Se₃ by over half.", "Where the asymmetry is near 1, the signs and Vzz's axis say little."], "structure": {"cell": {"a": 5.486, "c": 4.397}, "sites": [["Ti", "1a", 0, 0, 0], ["Mo", "1d", "1/3", "2/3", 0.5], ["Ir", "3j", 0.5, 0.5, 0], ["Ir", "3k", 0.831, 0.169, 0.5]], "relaxed_in": "r²SCAN", "starting_structure": "a guess, made by putting other elements into another crystal's structure, and relaxing or resizing it with learned potentials"}, "values": {"sites": {"Ir1": {"isomer_shift_mm_per_s": 0.68, "quadrupole_splitting_mm_per_s": -1.28, "Vzz_1e21_V_per_m2": -8.28, "asymmetry": 0.15, "Vzz_axis": "along c"}, "Ir2": {"isomer_shift_mm_per_s": 0.58, "quadrupole_splitting_mm_per_s": 1.63, "Vzz_1e21_V_per_m2": 9.25, "asymmetry": 0.95, "Vzz_axis": "at right angles to c (towards a neighbouring Mo)"}}, "mean_isomer_shift_mm_per_s": 0.63}, "ground_state": {"method": "r²SCAN", "program": "dft", "energy_above_hull_meV_per_atom": 0, "magnetic_order": "none"}, "notes_on_the_results": {"notes": ["The parameters are for atoms at rest. Velocities are for the γ ray of 73 keV. The splitting has the sign of eQVzz, for the ground level's tabulated quadrupole moment Q of +751 mb (Stone, IAEA, INDC(NDS)-0833, 2021). A site's number counts its element's sites in the structure's order.", "By Löwdin's projections in the DFT code, Ir1's d orbitals hold 7.87 electrons, and dxy + dx²−y² − (dxz + dyz)/2 − dz² is +0.06, with z along the axis of Vzz; Ir2's d orbitals hold 7.88 electrons, and dxy + dx²−y² − (dxz + dyz)/2 − dz² is +0.08, with z along the axis of Vzz. These counts move charge from anions to cations, so they compare only between sites with like neighbours, and to about 0.03 electron. A positive imbalance makes Vzz more positive, but uneven p orbitals, which aren't counted, often outweigh it.", "The isomer shift is against Ir metal, from the density at the nucleus by a straight line that is fitted to the measured shifts of 7 sites. So few sites make the known error itself unsure, and five of them are complex ions, which we calculated in salts of our own choice."]}, "run_times": {"this_property": ["r²SCAN single point with electric field gradients (8 atoms, 4,275 k-points): 2.4 min on 4 vCPUs (Intel Xeon).", "r²SCAN single point with electric field gradients on a coarser k-mesh as a check (8 atoms, 2,160 k-points): 98 s on 4 vCPUs (Intel Xeon).", "r²SCAN single point (8 atoms, 891 k-points): 26 s on 4 vCPUs (AMD EPYC).", "Together these used 18 vCPU-minutes."]}}